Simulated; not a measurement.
{"material": "amorphous AlSmO₃ on Si", "family": "amorphous insulators on silicon, germanium and other cubic channels", "design": {"channel": "Si", "host": "Al", "guest": "Sm", "share": 0.5, "nitrogen": 0}, "what": "one cell of amorphous AlSmO₃", "formula": "Al21Sm21O63", "method": "Quenched from the melt with the learned potential PET-MAD, which also gave the vibrations, and relaxed with its cell in r²SCAN (our DFT code). The gap with vibrations is from one snapshot, so its difference from the gap at rest is noisy. A gap is at Γ. It passes over one filled level for every 20 anions, and up to as many empty ones that are spread over fewer than ten atoms. The optical permittivity is from r²SCAN in VASP.", "check_against_measurements": {"summary": "This method failed its check, against internal photoemission from one group on 12 channels and photoemission from seven groups on silicon. Between channels, a change in the insulator's conduction edge over the channel's valence edge was 0.68 eV off (root mean square), where 0.5 was allowed and predicting no change gives 0.70. A change of insulator was 0.69 eV off for electrons, against 0.64, and 0.87 for holes, against 0.92. Without silica, both were about twice as far off as predicting no change. Against internal photoemission, the conduction edges of insulators other than silica lay 0.5 eV too low on silicon, on average, and 0.5 eV too high on germanium. Barriers for holes were 0.7 eV too high on average, and Al₂O₃'s and HfO₂'s on silicon 0.9 to 2.3 eV too high. Nine of the alloy channels weren't compared, SiGe among them. The channel's gap, which the barrier for electrons subtracts, is unchecked, as are the density, the permittivity and the bonds.", "properties": {}}, "known_limit": "Where our DFT code holds a lanthanide's 4f shell in the core, it uses pslibrary's PAW files with an added f projector. That projector was set by agreement with VASP, so a repeat in VASP isn't wholly independent.", "caveats": ["The learned potential treated Sm as Y. DFT has Sm with its 4f shell in the core, so the edges leave out any 4f levels.", "By our own rule, a cell is partly crystallised if its cations' strongest Bragg peak is over half a perfect crystal's. Glassy ones have 0.15 to 0.4 of it, and some lie between.", "The hybrid's gaps of these glasses can miss those of real films by about 2 eV either way. Silica's is 9.9 eV against a measured 8.9 (Afanas'ev and Stesmans, 2000)."], "quench_ps": 13.8, "partly_crystallised": false, "density_g_cm3": 5.244, "optical_permittivity_zz": 3.277, "gap_ev": {"r2scan": 4.315, "hse06": 5.328, "dielectric_dependent_pbe0": 6.576, "dielectric_dependent_pbe0_with_vibrations": 6.402}, "cations": {"Al": {"anions_around": 4.238, "median_bond_angstrom": 1.774}, "Sm": {"anions_around": 6.286, "median_bond_angstrom": 2.363}}, "largest_force_left_ev_angstrom": 0.049, "structure_from_learned_potential": {"lattice_angstrom": [[11.257, 0.0, 0.0], [0.0, 11.257, 0.0], [0.0, 0.0, 11.257]], "sites_fractional": [["Al", 0.9649, 0.0074, 0.5761], ["O", 0.6649, 0.3556, 0.5308], ["O", 0.6217, 0.9622, 0.0018], ["Al", 0.35, 0.8849, 0.4937], ["Sm", 0.6833, 0.9115, 0.2336], ["O", 0.1511, 0.9621, 0.209], ["O", 0.0305, 0.714, 0.0688], ["Sm", 0.0168, 0.8954, 0.3292], ["O", 0.3195, 0.4044, 0.1976], ["O", 0.2974, 0.5992, 0.7013], ["O", 0.4954, 0.2288, 0.222], ["O", 0.0901, 0.5322, 0.2736], ["O", 0.7249, 0.3165, 0.0087], ["O", 0.0175, 0.0207, 0.7206], ["Sm", 0.6551, 0.9967, 0.5453], ["Al", 0.5236, 0.0796, 0.7666], ["Sm", 0.8002, 0.2671, 0.6534], ["O", 0.4618, 0.3834, 0.6791], ["Al", 0.7399, 0.4248, 0.4108], ["Sm", 0.8907, 0.8362, 0.033], ["O", 0.7338, 0.3071, 0.3108], ["Al", 0.5219, 0.2922, 0.5652], ["Al", 0.0303, 0.4242, 0.5301], ["Sm", 0.2074, 0.9869, 0.7795], ["O", 0.5379, 0.1822, 0.8854], ["O", 0.3257, 0.6325, 0.2342], ["O", 0.9468, 0.4338, 0.9234], ["Sm", 0.1161, 0.1136, 0.0759], ["O", 0.1426, 0.7996, 0.824], ["O", 0.1592, 0.4483, 0.8119], ["O", 0.7294, 0.1231, 0.163], ["O", 0.4108, 0.9772, 0.8067], ["Al", 0.441, 0.1332, 0.3503], ["Al", 0.7946, 0.4283, 0.9256], ["O", 0.8558, 0.4876, 0.1534], ["Sm", 0.6871, 0.5887, 0.153], ["O", 0.5463, 0.7652, 0.2916], ["O", 0.7554, 0.6774, 0.572], ["O", 0.6444, 0.9763, 0.7553], ["Sm", 0.4198, 0.0146, 0.0211], ["Al", 0.2778, 0.5473, 0.8596], ["O", 0.7309, 0.7653, 0.1166], ["Al", 0.3478, 0.5327, 0.1153], ["Al", 0.8399, 0.7686, 0.4838], ["Sm", 0.5572, 0.3845, 0.8702], ["Sm", 0.2221, 0.1787, 0.5033], ["O", 0.9288, 0.0323, 0.9812], ["Al", 0.9841, 0.5753, 0.3736], ["O", 0.5964, 0.088, 0.376], ["O", 0.4927, 0.8505, 0.5489], ["Sm", 0.8584, 0.2972, 0.1632], ["Sm", 0.2016, 0.7775, 0.0062], ["Al", 0.4008, 0.7689, 0.2423], ["Al", 0.4213, 0.5282, 0.6324], ["O", 0.0791, 0.575, 0.5073], ["O", 0.7334, 0.8657, 0.4245], ["O", 0.7981, 0.805, 0.8587], ["O", 0.2245, 0.5607, 0.0185], ["O", 0.5634, 0.7593, 0.8728], ["O", 0.8812, 0.9292, 0.2128], ["O", 0.5666, 0.1587, 0.6374], ["O", 0.8997, 0.4484, 0.4348], ["O", 0.2333, 0.97, 0.9761], ["O", 0.1051, 0.165, 0.8845], ["O", 0.4028, 0.8105, 0.0854], ["O", 0.309, 0.1951, 0.0357], ["O", 0.975, 0.3641, 0.6616], ["O", 0.3468, 0.032, 0.4416], ["Sm", 0.0426, 0.5129, 0.0888], ["O", 0.2754, 0.1623, 0.2824], ["O", 0.5408, 0.6239, 0.6728], ["Sm", 0.5813, 0.6758, 0.4663], ["Sm", 0.2563, 0.2787, 0.8442], ["O", 0.829, 0.0859, 0.5647], ["O", 0.4946, 0.5753, 0.0707], ["Sm", 0.7471, 0.6369, 0.7624], ["O", 0.8389, 0.181, 0.8177], ["O", 0.955, 0.6032, 0.7396], ["O", 0.2659, 0.1621, 0.6913], ["O", 0.3777, 0.4304, 0.9003], ["O", 0.6752, 0.5494, 0.35], ["O", 0.4179, 0.2545, 0.4565], ["O", 0.701, 0.5502, 0.9467], ["Al", 0.3471, 0.2559, 0.1746], ["Al", 0.0068, 0.4632, 0.7837], ["O", 0.0686, 0.046, 0.4641], ["O", 0.0408, 0.2831, 0.1283], ["Sm", 0.7241, 0.1248, 0.9669], ["O", 0.3014, 0.8379, 0.3496], ["Al", 0.4748, 0.707, 0.9885], ["O", 0.412, 0.5548, 0.4798], ["Al", 0.2828, 0.9928, 0.2867], ["Al", 0.6624, 0.8765, 0.8754], ["Sm", 0.4199, 0.7739, 0.7286], ["Al", 0.6407, 0.194, 0.2665], ["O", 0.9213, 0.7131, 0.3621], ["O", 0.1528, 0.3532, 0.4714], ["O", 0.9595, 0.8483, 0.5501], ["O", 0.2572, 0.8529, 0.6147], ["Al", 0.968, 0.1011, 0.8445], ["O", 0.4257, 0.0033, 0.2206], ["O", 0.736, 0.4122, 0.7756], ["Sm", 0.0975, 0.7156, 0.6594], ["Sm", 0.2598, 0.4952, 0.3693], ["O", 0.3507, 0.6885, 0.8959]]}, "structure_after_r2scan": {"lattice_angstrom": [[11.363, -0.093, -0.171], [-0.093, 11.473, 0.065], [-0.171, 0.065, 11.497]], "sites_fractional": [["Al", 0.9588, 0.0103, 0.5763], ["O", 0.6573, 0.3574, 0.5315], ["O", 0.6316, 0.9531, 0.0049], ["Al", 0.3528, 0.8846, 0.4856], ["Sm", 0.6787, 0.9121, 0.2281], ["O", 0.1578, 0.9606, 0.2102], ["O", 0.0321, 0.7091, 0.0689], ["Sm", 0.0196, 0.8979, 0.3328], ["O", 0.3165, 0.4044, 0.1945], ["O", 0.3033, 0.5955, 0.7033], ["O", 0.4962, 0.2387, 0.2281], ["O", 0.0725, 0.5272, 0.2799], ["O", 0.7301, 0.3095, 0.0071], ["O", 0.0136, 0.0214, 0.7189], ["Sm", 0.6536, 0.9969, 0.5461], ["Al", 0.5263, 0.0775, 0.7666], ["Sm", 0.8017, 0.2747, 0.6581], ["O", 0.4593, 0.3808, 0.6764], ["Al", 0.7367, 0.4204, 0.416], ["Sm", 0.8923, 0.8345, 0.0346], ["O", 0.7349, 0.3064, 0.3174], ["Al", 0.5178, 0.2912, 0.5679], ["Al", 0.0305, 0.4225, 0.5344], ["Sm", 0.209, 0.9904, 0.7769], ["O", 0.5407, 0.1715, 0.8879], ["O", 0.3181, 0.63, 0.2332], ["O", 0.9447, 0.4455, 0.9196], ["Sm", 0.1225, 0.1158, 0.075], ["O", 0.1489, 0.8007, 0.8176], ["O", 0.1568, 0.4569, 0.8151], ["O", 0.721, 0.1245, 0.1696], ["O", 0.4128, 0.9775, 0.8017], ["Al", 0.4387, 0.1417, 0.3513], ["Al", 0.7984, 0.4405, 0.9578], ["O", 0.8437, 0.4771, 0.1184], ["Sm", 0.6769, 0.5885, 0.158], ["O", 0.548, 0.7516, 0.2837], ["O", 0.7549, 0.6831, 0.5715], ["O", 0.6431, 0.9749, 0.7606], ["Sm", 0.4278, 0.0222, 0.0173], ["Al", 0.2812, 0.5496, 0.8593], ["O", 0.7351, 0.762, 0.1222], ["Al", 0.3449, 0.5341, 0.118], ["Al", 0.8367, 0.7725, 0.4835], ["Sm", 0.5652, 0.3813, 0.8704], ["Sm", 0.2181, 0.1737, 0.4996], ["O", 0.9377, 0.0322, 0.9782], ["Al", 0.9803, 0.5749, 0.3839], ["O", 0.591, 0.0984, 0.3824], ["O", 0.4925, 0.8477, 0.5427], ["Sm", 0.86, 0.2894, 0.1714], ["Sm", 0.2028, 0.7789, 0.0048], ["Al", 0.4019, 0.7602, 0.2382], ["Al", 0.422, 0.5254, 0.6362], ["O", 0.0819, 0.569, 0.5091], ["O", 0.7329, 0.8676, 0.4214], ["O", 0.7927, 0.8009, 0.8624], ["O", 0.2289, 0.5594, 0.0156], ["O", 0.5578, 0.7608, 0.8785], ["O", 0.8827, 0.9348, 0.2112], ["O", 0.5644, 0.1607, 0.6419], ["O", 0.8954, 0.4483, 0.444], ["O", 0.2384, 0.9739, 0.9746], ["O", 0.109, 0.1622, 0.8794], ["O", 0.4043, 0.809, 0.087], ["O", 0.3155, 0.2029, 0.0331], ["O", 0.9809, 0.3695, 0.6666], ["O", 0.3471, 0.03, 0.4319], ["Sm", 0.0496, 0.5068, 0.0877], ["O", 0.282, 0.1617, 0.2727], ["O", 0.5425, 0.6205, 0.6745], ["Sm", 0.5794, 0.6706, 0.4664], ["Sm", 0.2581, 0.2855, 0.8365], ["O", 0.828, 0.0893, 0.5658], ["O", 0.4861, 0.5826, 0.0762], ["Sm", 0.7456, 0.6288, 0.7618], ["O", 0.8439, 0.1761, 0.8159], ["O", 0.9544, 0.6051, 0.7349], ["O", 0.2661, 0.1653, 0.686], ["O", 0.3829, 0.4374, 0.8945], ["O", 0.6794, 0.5442, 0.3533], ["O", 0.414, 0.2548, 0.4576], ["O", 0.6834, 0.542, 0.9504], ["Al", 0.3511, 0.2601, 0.1713], ["Al", 0.005, 0.4698, 0.785], ["O", 0.0585, 0.0479, 0.4654], ["O", 0.0442, 0.2861, 0.1271], ["Sm", 0.7327, 0.1201, 0.9659], ["O", 0.3158, 0.8374, 0.3406], ["Al", 0.4699, 0.7092, 0.9894], ["O", 0.4077, 0.5511, 0.4854], ["Al", 0.2954, 0.9894, 0.2785], ["Al", 0.6608, 0.8725, 0.8773], ["Sm", 0.418, 0.7729, 0.7249], ["Al", 0.6388, 0.1956, 0.2717], ["O", 0.9218, 0.7118, 0.3733], ["O", 0.1431, 0.3481, 0.472], ["O", 0.9537, 0.8544, 0.5509], ["O", 0.2572, 0.8547, 0.6001], ["Al", 0.9711, 0.0987, 0.8414], ["O", 0.4348, 0.0093, 0.2161], ["O", 0.7423, 0.4169, 0.7826], ["Sm", 0.092, 0.7208, 0.6523], ["Sm", 0.255, 0.4873, 0.3708], ["O", 0.3473, 0.6907, 0.8958]]}, "run_times": ["r²SCAN and HSE06 on the channel's crystal in our DFT code (8 atoms): 26 s on 16 vCPUs (Intel Xeon).", "melt, quench and vibrations of the glass with PET-MAD, 6 runs (105 atoms): 2,243 to 2,611 s each on 4 vCPUs (AMD EPYC).", "r²SCAN relaxation of the glass in our DFT code, 6 runs (105 atoms): 200 to 678 s each on 16 vCPUs (AMD EPYC, Intel Xeon).", "levels of the glass in our DFT code, once with HSE06 and twice with dielectric-dependent PBE0, 6 runs (105 atoms): 163 to 250 s each on 16 vCPUs (AMD EPYC).", "melt and quench of the insulator on the channel with PET-MAD, 10 runs (224 atoms): 530 to 1,203 s each on 16 vCPUs (AMD EPYC, Intel Xeon).", "r²SCAN relaxation of the stack in our DFT code, 10 runs (224 atoms): 123 to 314 s each on 16 vCPUs (AMD EPYC, Intel Xeon)."]}